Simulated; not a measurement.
{"formula": "Cs3Ta2S11", "space_group": "P2_1/c", "property": "spin–orbit splittings at the band edges", "method": {"name": "r²SCAN with spin–orbit coupling", "program": "dft", "known_error": "In our tests on 11 semiconductors with no atom heavier than tellurium, r²SCAN's split-off energies were typically 5% under the measured ones (in Carrier and Wei, arXiv:cond-mat/0403409), while its gaps are usually too narrow, and its spin splittings have had only one test against measurement (Sakano et al., arXiv:1205.3005)."}, "notes": ["The bands, and so the gap, were made self-consistent with spin–orbit coupling, with no atom moved.", "The crystal has an inversion, which with time reversal keeps every level twofold, so no band's spins are split.", "Coordinates of k are in the reciprocal axes of the conventional cell.", "The remaining notes are on the crystal's structure and ground state.", "The gap in r²SCAN+rVV10 is typically 20 to 30% too narrow, by our tests."], "structure": {"cell": {"a": 12.031, "b": 8.124, "c": 19.533, "beta": 103.65}, "sites": [["Cs", "4e", 0.0075, 0.1788, 0.3374], ["Cs", "4e", 0.229, 0.1846, 0.1212], ["Cs", "4e", 0.4598, 0.1505, 0.3562], ["Ta", "4e", 0.1952, 0.7264, 0.9953], ["Ta", "4e", 0.2892, 0.6369, 0.3437], ["S", "4e", 0.0019, 0.124, 0.5138], ["S", "4e", 0.0816, 0.5203, 0.4566], ["S", "4e", 0.1077, 0.7279, 0.8446], ["S", "4e", 0.2069, 0.613, 0.784], ["S", "4e", 0.2288, 0.0734, 0.7714], ["S", "4e", 0.2532, 0.0518, 0.4712], ["S", "4e", 0.2532, 0.7452, 0.6114], ["S", "4e", 0.2537, 0.5023, 0.4543], ["S", "4e", 0.3686, 0.6351, 0.9619], ["S", "4e", 0.4734, 0.7077, 0.3191], ["S", "4e", 0.4834, 0.5658, 0.4094]], "relaxed_in": "r²SCAN+rVV10", "starting_structure": "a measured one from the Crystallography Open Database"}, "values": {"r²SCAN_gap_without_the_coupling_eV": 1.91, "r²SCAN_gap_with_the_coupling_eV": 1.9, "valence_top_at": "Γ", "conduction_bottom_at": "zone-boundary point k = (0, 0.5, 0.5)", "valence_spin_splitting_meV": 0, "valence_spin_splitting_coefficient_α_eV_Å": 0, "conduction_spin_splitting_meV": 0, "conduction_spin_splitting_coefficient_α_eV_Å": 0}, "ground_state": {"method": "r²SCAN+rVV10", "program": "dft", "energy_above_hull_meV_per_atom": 0, "magnetic_order": "none"}, "notes_on_the_results": {"notes": ["Without the coupling, neither edge is a threefold level that lies clear of the other bands, so no split-off energy is given."]}, "run_times": {"this_property": ["r²SCAN single point, 2 runs (64 atoms): 13 s (9 k-points) and 25 s (24 k-points) on 16 vCPUs (Intel Xeon).", "r²SCAN single point with band energies, 2 runs (64 atoms, 9 k-points): 66 s (bands at 32 k-points) and 84 s (bands at 39 k-points) on 16 vCPUs (Intel Xeon).", "r²SCAN+SOC single point with band energies (64 atoms, 9 k-points, with a search for the band edges over many further k-points): 2.4 min on 16 vCPUs (Intel Xeon).", "Together these used 88 vCPU-minutes."]}}